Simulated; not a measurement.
{"formula": "CaAg2Te2", "space_group": "P-3m1", "property": "Bader charges", "method": {"name": "r²SCAN+rVV10, with Bader's analysis of the density", "program": "our DFT code", "known_error": "In our tests on over 100 crystals, our DFT code's and VASP's mean charges of an element differed by 0.01 e in the median, and by about 0.3 e at most, in perchlorates, where our DFT code's match a calculation with all the electrons."}, "notes": ["A Bader charge is not an oxidation state: in a salt it's usually smaller, and in an alloy it also counts how the atoms share the space.", "Our own script averages the atoms' charges, and gives any maximum of the density on a bond between two like atoms of a non-metal or metalloid to those atoms.", "The values leave out spin–orbit coupling.", "The remaining notes are on the crystal's structure and ground state.", "r²SCAN+rVV10 puts Cu's and Ag's filled d levels too high, so such a compound's gap is typically 0.6 to 1.1 eV too narrow, and can close.", "With spin–orbit coupling a gap in r²SCAN+rVV10 is usually too narrow, so it needn't be nearer the real one than the gap without."], "structure": {"cell": {"a": 4.551, "c": 7.538}, "sites": [["Ag", "2d", "1/3", "2/3", 0.392], ["Ca", "1a", 0, 0, 0], ["Te", "2d", "1/3", "2/3", 0.7676]], "relaxed_in": "r²SCAN+rVV10", "starting_structure": "a calculated one from the Alexandria database"}, "values": {"mean_charges_e": {"Ag": 0.18, "Ca": 1.46, "Te": -0.91}, "mean_basin_volumes_Å3": {"Ag": 22.2, "Ca": 14.7, "Te": 38.1}}, "ground_state": {"method": "r²SCAN+rVV10", "program": "our DFT code", "energy_above_hull_meV_per_atom": 23, "magnetic_order": "none"}, "run_times": {"this_property": ["Our DFT code, r²SCAN+rVV10 single point with Bader charges (5 atoms, 320 k-points): 10 s on 4 vCPUs (AMD EPYC)."]}}